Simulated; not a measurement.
{"material": "Y(0001) on Ti-ended Ti₂AlN(0001) (211 MAX structure)", "family": "metal films on ceramics with which they would react", "design": {"metal": "Y(0001)", "substrate": "Ti2AlN(0001):Ti"}, "interface": "Y(0001) on Ti-ended Ti₂AlN(0001) (211 MAX structure)", "metal_structure": "hcp", "model": "A clean film on a clean face, at 0 K. It is strained to a common cell with at least six of its atoms to a layer, and never to a smaller one or a multiple of that, even where the two lattices match, so it usually meets the face at many different sites. The work of adhesion is the work to part them, or twice the metal's surface energy if that is less. The contact angle follows from it by the Young–Dupré equation.", "method": "r²SCAN+rVV10 with PAW at 450 eV, in the DFT code. The learned potential PET-MAD searched for the face's reconstruction and the film's placing, and DFT relaxed the lowest that it found, with the ceramic's lower half held and the film's outer layers rigid. There is no dipole correction. Each material's crystal and surface energy, and an insulator's band edges, were calculated once beforehand, and aren't among this design's timed runs.", "check_against_measurements": {"summary": "This method failed its check. On 45 pairs that would react, changes in the work of adhesion were 1.3 J/m² from those of liquid drops, mostly read at second hand, where 0.45 was allowed and predicting none gives 0.94. Under half of the large changes had the right sign. The drops' works were divided by 0.78, for temperature. A real drop lies on the products of its reaction, while this film lies on the unreacted crystal. The angle was not scored, and the height and any barrier are unchecked.", "properties": {}}, "warnings": ["This face's ending names its highest atoms, or an ionic crystal's highest cation, which needn't make up its whole outer plane."], "caution": "Some of these results are doubtful; see the notes after them.", "work_of_adhesion_J_per_m2": 2.42, "work_to_part_J_per_m2": 3.29, "work_to_part_before_sides_relax_J_per_m2": 3.32, "work_to_part_by_PET_MAD_J_per_m2": 3.08, "given_back_as_sides_relax_J_per_m2": {"film": 0.01, "ceramic": 0.02}, "contact_angle_degrees": 0, "metal_surface_energy_J_per_m2": 1.21, "ceramic_surface_energy_mean_of_both_faces_J_per_m2": 2.55, "first_layer_above_highest_ceramic_atom_angstrom": 2.76, "first_layer_to_nearest_ceramic_atom": {"Y–Al": {"least_angstrom": 7.42, "mean_angstrom": 7.46, "film_atoms": 9, "film_atoms_near_the_least": 9, "near_means_within_angstrom": 0.35}, "Y–Ti": {"least_angstrom": 2.95, "mean_angstrom": 3.04, "film_atoms": 9, "film_atoms_near_the_least": 9, "near_means_within_angstrom": 0.35}, "Y–N": {"least_angstrom": 3.96, "mean_angstrom": 4.12, "film_atoms": 9, "film_atoms_near_the_least": 9, "near_means_within_angstrom": 0.35}}, "in_the_top_angstrom_of_a_cell_of_the_bare_face": "1 Ti", "area_angstrom2": 99.4, "film_principal_strains": [-0.0262, -0.0262], "angle_as_laid_between_film_shortest_in_plane_bond_and_face_shortest_repeat_degrees": 13.9, "k_mesh": [3, 3, 1], "crystals": ["Ti₂AlN is indexed in P63/mmc, with a = 2.971 Å, c = 13.601 Å, as DFT relaxed it. It started from the Materials Project's entry mp-4978, which PET-MAD relaxed first."], "structure_relaxed_by_PET_MAD": {"cell_angstrom": [[-7.427, -7.719, 0.0], [2.971, -10.292, 0.0], [0.0, 0.0, 33.976]], "elements": ["Al", "Al", "Al", "Al", "Al", "Al", "Al", "Al", "Al", "Al", "Al", "Al", "Al", "Ti", "Ti", "Ti", "Ti", "Ti", "Ti", "Ti", "Ti", "Ti", "Ti", "Ti", "Ti", "Ti", "N", "N", "N", "N", "N", "N", "N", "N", "N", "N", "N", "N", "N", "Ti", "Ti", "Ti", "Ti", "Ti", "Ti", "Ti", "Ti", "Ti", "Ti", "Ti", "Ti", "Ti", "Al", "Al", "Al", "Al", "Al", "Al", "Al", "Al", "Al", "Al", "Al", "Al", "Al", "Ti", "Ti", "Ti", "Ti", "Ti", "Ti", "Ti", "Ti", "Ti", "Ti", "Ti", "Ti", "Ti", "N", "N", "N", "N", "N", "N", "N", "N", "N", "N", "N", "N", "N", "Ti", "Ti", "Ti", "Ti", "Ti", "Ti", "Ti", "Ti", "Ti", "Ti", "Ti", "Ti", "Ti", "Y", "Y", "Y", "Y", "Y", "Y", "Y", "Y", "Y", "Y", "Y", "Y", "Y", "Y", "Y", "Y", "Y", "Y", "Y", "Y", "Y", "Y", "Y", "Y", "Y", "Y", "Y", "Y", "Y", "Y", "Y", "Y", "Y", "Y", "Y", "Y"], "positions_angstrom": [[-2.971, -13.722, 5.5], [-4.456, -11.149, 5.5], [-5.942, -8.576, 5.5], [-1.485, -11.149, 5.5], [-2.971, -8.576, 5.5], [-4.456, -6.004, 5.5], [0.0, -8.576, 5.5], [-1.485, -6.004, 5.5], [-2.971, -3.431, 5.5], [1.486, -6.004, 5.5], [0.0, -3.431, 5.5], [1.486, -11.149, 5.5], [-4.456, -16.295, 5.5], [-1.485, -14.58, 7.725], [-2.971, -12.007, 7.725], [-4.456, -9.434, 7.725], [0.0, -12.007, 7.725], [-1.485, -9.434, 7.725], [-2.971, -6.861, 7.725], [1.486, -9.434, 7.725], [0.0, -6.861, 7.725], [-1.485, -4.288, 7.725], [-4.456, -14.58, 7.725], [-5.942, -12.007, 7.725], [0.0, -1.715, 7.725], [-5.942, -6.861, 7.725], [-2.971, -15.438, 8.906], [-4.456, -12.865, 8.906], [-5.942, -10.292, 8.906], [-1.485, -12.865, 8.906], [-2.971, -10.292, 8.906], [-4.456, -7.719, 8.906], [0.0, -10.292, 8.906], [-1.485, -7.719, 8.906], [-2.971, -5.146, 8.906], [1.486, -7.719, 8.906], [0.0, -5.146, 8.906], [-1.485, -2.573, 8.906], [0.0, -0.0, 8.906], [-2.971, -13.722, 10.068], [-4.456, -11.149, 10.068], [-5.942, -8.576, 10.068], [-1.485, -11.149, 10.068], [-2.971, -8.576, 10.068], [-4.456, -6.003, 10.068], [0.0, -8.576, 10.068], [-1.485, -6.003, 10.068], [-2.971, -3.43, 10.068], [1.486, -6.003, 10.068], [0.0, -3.43, 10.068], [1.486, -11.149, 10.068], [-4.456, -16.295, 10.068], [-1.49, -14.578, 12.298], [-2.97, -12.003, 12.3], [-4.46, -9.43, 12.299], [0.001, -12.002, 12.3], [-1.483, -9.435, 12.298], [-2.977, -6.862, 12.293], [1.491, -9.434, 12.3], [0.005, -6.861, 12.292], [-1.488, -4.28, 12.292], [-4.453, -14.579, 12.299], [-5.939, -11.998, 12.296], [-0.0, -1.706, 12.3], [-5.946, -6.861, 12.301], [-2.976, -13.722, 14.544], [-4.455, -11.138, 14.544], [-5.946, -8.574, 14.56], [-1.48, -11.154, 14.544], [-2.97, -8.588, 14.539], [-4.471, -6.017, 14.545], [0.018, -8.584, 14.539], [-1.49, -6.007, 14.518], [-2.985, -3.429, 14.537], [1.495, -5.994, 14.533], [-0.006, -3.412, 14.537], [1.488, -11.148, 14.558], [-4.452, -16.298, 14.559], [-2.981, -15.442, 15.707], [-4.457, -12.843, 15.689], [-5.946, -10.275, 15.704], [-1.499, -12.87, 15.695], [-2.957, -10.294, 15.696], [-4.458, -7.728, 15.71], [0.014, -10.298, 15.703], [-1.467, -7.728, 15.666], [-2.991, -5.163, 15.669], [1.499, -7.71, 15.697], [-0.008, -5.125, 15.659], [-1.499, -2.57, 15.701], [2.972, -10.291, 15.732], [-1.492, -14.611, 16.845], [-2.976, -11.999, 16.861], [-4.443, -9.445, 16.87], [-0.018, -12.02, 16.865], [-1.45, -9.429, 16.839], [-2.939, -6.894, 16.822], [1.5, -9.409, 16.88], [0.011, -6.825, 16.8], [-1.525, -4.308, 16.809], [-4.457, -14.545, 16.86], [-5.974, -11.982, 16.83], [-0.03, -1.721, 16.883], [-5.931, -6.877, 16.895], [-5.469, -21.879, 19.767], [-6.471, -18.523, 19.716], [-4.552, -25.352, 19.78], [-3.0, -19.269, 19.692], [-4.093, -15.892, 19.709], [-2.021, -22.738, 19.734], [-8.032, -24.399, 19.751], [-8.996, -20.995, 19.724], [-7.006, -27.898, 19.737], [-4.028, -23.309, 22.676], [-5.008, -19.881, 22.69], [-6.02, -16.453, 22.688], [-1.557, -20.732, 22.698], [-2.55, -17.293, 22.688], [-3.536, -13.875, 22.702], [-6.512, -25.872, 22.68], [-7.496, -22.439, 22.682], [-8.487, -19.012, 22.708], [-5.519, -21.868, 25.634], [-6.509, -18.438, 25.634], [-4.528, -25.299, 25.634], [-3.043, -19.295, 25.634], [-4.033, -15.865, 25.634], [-2.053, -22.726, 25.634], [-7.994, -24.441, 25.634], [-8.985, -21.01, 25.634], [-7.004, -27.872, 25.634], [-4.033, -23.298, 28.476], [-5.024, -19.867, 28.476], [-6.014, -16.436, 28.476], [-1.558, -20.725, 28.476], [-2.548, -17.294, 28.476], [-3.538, -13.864, 28.476], [-6.509, -25.87, 28.476], [-7.499, -22.44, 28.476], [-8.49, -19.009, 28.476]]}, "structure_relaxed_by_DFT": {"cell_angstrom": [[-7.427, -7.719, 0.0], [2.971, -10.292, 0.0], [0.0, 0.0, 33.976]], "elements": ["Al", "Al", "Al", "Al", "Al", "Al", "Al", "Al", "Al", "Al", "Al", "Al", "Al", "Ti", "Ti", "Ti", "Ti", "Ti", "Ti", "Ti", "Ti", "Ti", "Ti", "Ti", "Ti", "Ti", "N", "N", "N", "N", "N", "N", "N", "N", "N", "N", "N", "N", "N", "Ti", "Ti", "Ti", "Ti", "Ti", "Ti", "Ti", "Ti", "Ti", "Ti", "Ti", "Ti", "Ti", "Al", "Al", "Al", "Al", "Al", "Al", "Al", "Al", "Al", "Al", "Al", "Al", "Al", "Ti", "Ti", "Ti", "Ti", "Ti", "Ti", "Ti", "Ti", "Ti", "Ti", "Ti", "Ti", "Ti", "N", "N", "N", "N", "N", "N", "N", "N", "N", "N", "N", "N", "N", "Ti", "Ti", "Ti", "Ti", "Ti", "Ti", "Ti", "Ti", "Ti", "Ti", "Ti", "Ti", "Ti", "Y", "Y", "Y", "Y", "Y", "Y", "Y", "Y", "Y", "Y", "Y", "Y", "Y", "Y", "Y", "Y", "Y", "Y", "Y", "Y", "Y", "Y", "Y", "Y", "Y", "Y", "Y", "Y", "Y", "Y", "Y", "Y", "Y", "Y", "Y", "Y"], "positions_angstrom": [[-2.971, -13.722, 5.5], [-4.456, -11.149, 5.5], [-5.942, -8.576, 5.5], [-1.485, -11.149, 5.5], [-2.971, -8.576, 5.5], [-4.456, -6.004, 5.5], [0.0, -8.576, 5.5], [-1.485, -6.004, 5.5], [-2.971, -3.431, 5.5], [1.486, -6.004, 5.5], [0.0, -3.431, 5.5], [1.486, -11.149, 5.5], [-4.456, -16.295, 5.5], [-1.485, -14.58, 7.725], [-2.971, -12.007, 7.725], [-4.456, -9.434, 7.725], [0.0, -12.007, 7.725], [-1.485, -9.434, 7.725], [-2.971, -6.861, 7.725], [1.486, -9.434, 7.725], [0.0, -6.861, 7.725], [-1.485, -4.288, 7.725], [-4.456, -14.58, 7.725], [-5.942, -12.007, 7.725], [0.0, -1.715, 7.725], [-5.942, -6.861, 7.725], [-2.971, -15.438, 8.906], [-4.456, -12.865, 8.906], [-5.942, -10.292, 8.906], [-1.485, -12.865, 8.906], [-2.971, -10.292, 8.906], [-4.456, -7.719, 8.906], [0.0, -10.292, 8.906], [-1.485, -7.719, 8.906], [-2.971, -5.146, 8.906], [1.486, -7.719, 8.906], [0.0, -5.146, 8.906], [-1.485, -2.573, 8.906], [0.0, -0.0, 8.906], [-2.971, -13.722, 10.068], [-4.456, -11.149, 10.068], [-5.942, -8.576, 10.068], [-1.485, -11.149, 10.068], [-2.971, -8.576, 10.068], [-4.456, -6.003, 10.068], [0.0, -8.576, 10.068], [-1.485, -6.003, 10.068], [-2.971, -3.43, 10.068], [1.486, -6.003, 10.068], [0.0, -3.43, 10.068], [1.486, -11.149, 10.068], [-4.456, -16.295, 10.068], [-1.487, -14.582, 12.302], [-2.97, -12.006, 12.304], [-4.46, -9.43, 12.305], [0.007, -12.004, 12.305], [-1.482, -9.435, 12.301], [-2.976, -6.862, 12.298], [1.493, -9.437, 12.305], [0.005, -6.864, 12.296], [-1.483, -4.283, 12.298], [-4.453, -14.585, 12.303], [-5.94, -12.001, 12.301], [0.002, -1.709, 12.306], [-5.944, -6.863, 12.306], [-2.97, -13.72, 14.553], [-4.452, -11.144, 14.552], [-5.944, -8.574, 14.561], [-1.482, -11.152, 14.552], [-2.966, -8.581, 14.541], [-4.461, -6.011, 14.546], [0.014, -8.578, 14.539], [-1.484, -6.005, 14.523], [-2.975, -3.43, 14.541], [1.492, -5.997, 14.534], [-0.003, -3.419, 14.542], [1.493, -11.148, 14.559], [-4.449, -16.296, 14.556], [-2.97, -15.444, 15.724], [-4.455, -12.854, 15.705], [-5.948, -10.281, 15.725], [-1.487, -12.867, 15.706], [-2.963, -10.292, 15.708], [-4.456, -7.726, 15.724], [0.015, -10.29, 15.716], [-1.471, -7.723, 15.697], [-2.976, -5.158, 15.698], [1.499, -7.712, 15.713], [-0.004, -5.136, 15.695], [-1.489, -2.57, 15.722], [2.977, -10.291, 15.748], [-1.483, -14.605, 16.853], [-2.971, -12.003, 16.886], [-4.45, -9.444, 16.876], [-0.01, -12.006, 16.869], [-1.455, -9.43, 16.843], [-2.95, -6.892, 16.829], [1.508, -9.409, 16.892], [0.016, -6.839, 16.816], [-1.514, -4.299, 16.823], [-4.447, -14.556, 16.862], [-5.966, -11.988, 16.835], [-0.023, -1.714, 16.915], [-5.929, -6.877, 16.916], [-5.508, -21.857, 19.713], [-6.474, -18.485, 19.658], [-4.523, -25.326, 19.726], [-3.015, -19.261, 19.662], [-4.074, -15.885, 19.658], [-2.05, -22.682, 19.657], [-8.029, -24.436, 19.697], [-9.014, -21.023, 19.644], [-6.976, -27.892, 19.653], [-4.026, -23.308, 22.583], [-5.004, -19.88, 22.584], [-6.029, -16.454, 22.586], [-1.544, -20.72, 22.584], [-2.554, -17.278, 22.585], [-3.549, -13.862, 22.584], [-6.517, -25.867, 22.584], [-7.497, -22.435, 22.584], [-8.486, -19.02, 22.59], [-5.518, -21.872, 25.484], [-6.508, -18.441, 25.484], [-4.528, -25.302, 25.484], [-3.042, -19.299, 25.484], [-4.033, -15.868, 25.484], [-2.052, -22.729, 25.484], [-7.994, -24.444, 25.484], [-8.984, -21.014, 25.484], [-7.004, -27.875, 25.484], [-4.032, -23.301, 28.326], [-5.023, -19.87, 28.326], [-6.013, -16.44, 28.326], [-1.557, -20.728, 28.326], [-2.547, -17.298, 28.326], [-3.537, -13.867, 28.326], [-6.508, -25.874, 28.326], [-7.499, -22.443, 28.326], [-8.489, -19.013, 28.326]]}, "work_of_adhesion_is_capped": "The calculated work to part is larger than the metal's own work of cohesion, so the work of adhesion is the latter. The work to part is the interface's, and a margin of under about 0.1 J/m² doesn't settle which would break first.", "notes_on_the_results": {"known_limit": "The work to part is the strained film's, while the metal's surface energy is the unstrained one. The contact angle, the cap on the work of adhesion and any interface energy therefore mix the two, and may be biased where the strain changes the film's area by over 5%, as it does in this cell. The size of that bias wasn't calculated. ", "warnings": ["By PET-MAD's energies of known phases, these two would react, by 0.05 eV an atom. This is their contact before any new phase has grown."]}, "run_times": ["search of a film's placings with PET-MAD (140 atoms): 33 s on 16 vCPUs (Intel Xeon).", "r²SCAN+rVV10 relaxation of a slab, 5 runs (36 to 140 atoms): 46 to 283 s each on 16 vCPUs (AMD EPYC, Intel Xeon)."]}